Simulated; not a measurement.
{"property": "capture of carriers at a defect's level", "host": "Hf₀.₅Zr₀.₅O₂ in hafnia's polar orthorhombic form, with Hf and Zr in alternate (001) planes", "formula": "HfZrO4", "space_group": "Pc", "defect": "C on a site of O next to Si on a site of Hf", "symbol": "C_O–Si_Hf", "level": "(+3/+2)", "lies_on": "site 2 of O's 4 kinds (2 Hf and 1 Zr at a mean 2.11 Å in the crystal)", "method": "Every value is calculated by DFT, and not measured, in our plane-wave PAW DFT code. Each is under its method's name: the screened hybrid HSE06; DD-r²SCAN, which is r²SCAN with a share of 1/ε∞ = 0.205 of unscreened exact exchange; the middle-range hybrid HISS; or plain r²SCAN, whose gap is too narrow. The cell has 144 sites, on r²SCAN's lattice, with one mean-value k-point and smooth cutoffs centred on 510 eV (HSE06 and HISS) and 540 eV (DD-r²SCAN and r²SCAN). Each charge's start came from a search of many sites, shapes and spins in r²SCAN and HSE06, on an earlier build. HSE06 relaxed those starts. To find two states that a downhill path joins, one charge's structure is then given the other charge and relaxed. Each method relaxed both states at those spins, and followed each along the line through the minima, with closed shells kept unpolarised. Lower electronic states were searched for at both minima's structures, and not at the other points. The points take a looser SCF tolerance than the default, which moved a test's energy by under 0.2 meV. Where the carrier leaves its orbital on the defect, the difference of the two curves is extended as a straight line. Levels have Kumagai and Oba's correction (Phys. Rev. B 89, 195205), and count from that method's own band edges. The ions beyond the cell are added, as a second vibration that a point charge displaces, to the relaxation energies, Huang–Rhys factors, light, barriers and cross-sections. Cross-sections follow Alkauskas, Yan and Van de Walle (Phys. Rev. B 90, 075202), on each method's anharmonic curves. All take HSE06's electron–phonon coupling with the bands within 26 meV of the edge, uncorrected for the cell's charge, and a point charge's Sommerfeld factor at HSE06's harmonic mean mass. That analysis is by our own code. There is no spin–orbit coupling, dispersion term, vibrational entropy or narrowing of the gap by vibrations.", "lab_check": {"result": "This kind missed most of the marks that were set before it was compared with measurements. Only its levels passed. The figures are HSE06's, mostly for Si, Ge and GaN, and no gate oxide or silicon nitride was checked.", "levels": "Passed in HSE06 and DD-r²SCAN, and missed in the other two. 55 of 57 were found, and missed by 0.13 eV on average (10% of the gap), and by up to 0.67. DD-r²SCAN's missed by 0.13, HISS's by 0.18 and r²SCAN's by 0.28. Differences within a host missed by 0.14 eV, which is 90% of their mean size, though those over 0.2 eV had the right sign in 93% of pairs. The only three in oxides (Ga₂O₃ and ZnO) were all about 0.4 eV too shallow (34 to 71% of their depth). HSE06's gaps of GaN and AlN are 8% too narrow, and the other hybrids' 5 to 16% too wide. Oxides' gaps may be further off.", "relaxation_energies": "Missed. 20 were too large by 0.17 eV on average (53% of the measured mean), as an offset and not a factor, and the other hybrids' were larger still. In GaN about 0.07 eV of that comes from how the measured ones are defined. Changes within a host were good to 28%, and those over 0.1 eV had the right sign in 96% of pairs. Ten phonon energies were 37% too low, largely as they leave out the ions beyond the cell.", "light": "Missed. All 16 energies were too low, by 0.45 eV on average (17%; DD-r²SCAN's missed by 12% and HISS's by 11%) and by up to 1.3 in ZnO, though changes over 0.2 eV within a host all had the right sign. Ten widths in GaN were within 11% on average, but their order was unreliable.", "cross_sections": "Missed badly. 30 of 44 got a value. The 16 that release under three times their relaxation energy were off by a median factor of 10, and by up to 10⁵. The other 14 were off by a median factor of about 6,000, and by up to 10¹⁰ or more, nearly all too low, as were all 7 at attractive centres.", "barriers": "Missed. The cross-sections' own had a value for only 11, which missed by 0.02 eV on average, or as much as their size. Of the 16 classical barriers on the curves, 8 were under 0.1 eV, and the rest were 0.12 to 2.3 eV. So a high barrier or a small cross-section here doesn't show that the real capture is slow."}, "known_error": "A random sample, of 69 levels of 25 defects, was repeated in HSE06 in a cell about twice as large, at one k-point. In gaps over 2 eV the levels moved by 0.3% of the gap on average, the relaxation energies by 1.5% of their mean and the barriers by 5% of theirs. In narrower gaps those were 1.3%, 7% and 27%, the last mostly in a few cases. Cross-sections typically moved under twofold, but at worst by over 10⁵ (in Ge). By the later, fuller set of those repeats, about one in nine distances between the minima, and one in seven Huang–Rhys factors, moved by 10% or more. Searching 26 crossings in all coordinates changed their barriers by about 20% of their mean, and lowered 5 by over 0.1 eV. In a small cell, VASP's HSE06 repeated 172 sums of the two relaxation energies to 0.3% of their mean in the wider gaps, and to 0.5% in the narrower. In one more it ended in another electronic state, and was 55% higher. A barrier that rests on an extended curve is rough. Searching 61 defects again, with three times the random moves, found a lower state at 7 of their 183 stable charges (4%).", "definitions": "Q is the mass-weighted distance along the straight line from the higher charge's minimum (x = 0) to the lower's (x = 1). A charge's relaxation energy is its energy at the other's structure above its own minimum. Its phonon energy is from the cell's curvature along Q about that minimum, and its Huang–Rhys factor counts the phonons in its relaxation. A barrier on the curves is the least classical energy at which the two states meet, with the carrier at its band's edge. Tunnelling or a crossing off the line can make a real activation energy far lower, and a repulsive centre's field adds to it. Marcus's is (released − λ)²/4λ, for the mean relaxation energy λ, where the two are within twofold. A capture is inverted if it releases more than the final charge's relaxation energy. Light's energies are vertical ones, between the level and that band's edge. They're given where they lie in the gap and both charges keep the carrier on the defect, and don't show that it glows. A width is at half height, for a Gaussian. It takes one vibration along the line for all those in the cell, and so is narrower than they would give wherever soft and stiff ones both take part. A cross-section is for direct capture by many phonons alone, into one final structure, and is the coefficient over √(3kT/m), with the density-of-states mass. It leaves out capture through excited or hydrogen-like states, other vibrations, Auger capture and light, so a real one can be far larger. The carrier is taken to be in its band, though many oxides trap holes by themselves. A host's atom between the sites, with an empty site beside it, has sometimes just swung aside by about 1 Å, with its bonds whole. A small v is a vacancy.", "notes_with_values_in_HSE06_unless_they_name_another_method": ["In this host HSE06 traps a hole with no defect, about 0.35 eV from its band's edge. So a defect binds one only by as much as its level is deeper than that.", "Some of these results are doubtful; see the notes after them."], "band_gap_eV": {"HSE06": 5.62, "DD-r²SCAN": 6.33, "HISS": 6.49, "r²SCAN": 4.47}, "level_above_valence_band_eV": {"HSE06": 3.55, "DD-r²SCAN": 4.02, "HISS": 4.28, "r²SCAN": 2.72}, "distance_between_the_minima_u½Å": {"HSE06": 3.74, "DD-r²SCAN": 3.65, "HISS": 3.7, "r²SCAN": 3.55}, "longest_move_of_an_atom_Å": {"HSE06": 0.34, "DD-r²SCAN": 0.34, "HISS": 0.34, "r²SCAN": 0.33}, "part_of_each_relaxation_energy_from_ions_beyond_the_cell_eV": 0.29, "states": [{"charge": 3, "net_spin_μB": 1, "structure_in_HSE06": "One Si lies 0.76 Å from a 7-fold site of Hf, with 4 O at 1.65 to 1.89 Å and 1 C at 1.82 Å. One C lies between the sites, with 2 O at 1.36 to 1.37 Å, 1 Si at 1.82 Å and 1 Hf at 2.76 Å. A 3-fold site of O is empty, 2.52 Å from the Si and 2.14 Å from the C. Those two atoms are 1.82 Å apart.", "relaxation_energy_eV": {"HSE06": 1.48, "DD-r²SCAN": 1.52, "HISS": 1.6, "r²SCAN": 1.37}, "phonon_energy_meV": {"HSE06": 27, "DD-r²SCAN": 28, "HISS": 28, "r²SCAN": 27}, "Huang_Rhys_factor": {"HSE06": 48.0, "DD-r²SCAN": 47.0, "HISS": 50.0, "r²SCAN": 43.0}}, {"charge": 2, "net_spin_μB": 0, "structure_in_HSE06": "One Si lies 0.69 Å from a 7-fold site of Hf, with 4 O at 1.66 to 1.91 Å and 1 C at 1.82 Å. One C lies between the sites, with 2 O at 1.45 to 1.48 Å, 1 Si at 1.82 Å and 1 Hf at 2.85 Å. A 3-fold site of O is empty, 2.47 Å from the Si and 1.83 Å from the C. Those two atoms are 1.82 Å apart.", "relaxation_energy_eV": {"HSE06": 1.13, "DD-r²SCAN": 1.17, "HISS": 1.25, "r²SCAN": 1.03}, "phonon_energy_meV": {"HSE06": 24, "DD-r²SCAN": 25, "HISS": 26, "r²SCAN": 24}, "Huang_Rhys_factor": {"HSE06": 39.0, "DD-r²SCAN": 39.0, "HISS": 41.0, "r²SCAN": 35.0}}], "electron_capture": {"reaction": "C_O–Si_Hf(+3) + e⁻ → C_O–Si_Hf(+2)", "centre": "attractive", "energy_released_eV": {"HSE06": 2.07, "DD-r²SCAN": 2.31, "HISS": 2.21, "r²SCAN": 1.75}, "Marcus's_barrier_eV": {"HSE06": 0.11, "DD-r²SCAN": 0.17, "HISS": 0.11, "r²SCAN": 0.06}, "emitted_light_eV": {"HSE06": 0.93, "DD-r²SCAN": 1.14, "HISS": 0.96, "r²SCAN": 0.72}, "its_width_at_0_K_eV": {"HSE06": 0.46, "DD-r²SCAN": 0.47, "HISS": 0.48, "r²SCAN": 0.44}, "absorbed_light_that_frees_the_carrier_eV": {"HSE06": 3.54, "DD-r²SCAN": 3.83, "HISS": 3.82, "r²SCAN": 3.12}, "doubts_on_the_cross_section": "An attractive centre often captures much faster through its hydrogen-like states.", "direct_multiphonon_cross_section_at_300_K_cm²": {"HSE06": 5e-16, "DD-r²SCAN": 3e-17, "HISS": 5.6e-16, "r²SCAN": 4.2e-15}, "its_range_among_the_hybrids_in_decades": 1.3, "in_HSE06": {"coupling_eV_per_u½Å": 0.018, "coupling_taken_at": "C_O–Si_Hf(+2)", "Sommerfeld_factor_at_300_K": 28.0, "coefficient_at_300_K_cm³_per_s": 4.3e-09, "cross_section_cm²": {"150 K": 3.2e-16, "450 K": 9.8e-16}, "its_activation_energy_near_300_K_eV": 0.03}}, "hole_capture": {"reaction": "C_O–Si_Hf(+2) + h⁺ → C_O–Si_Hf(+3)", "centre": "repulsive", "energy_released_eV": {"HSE06": 3.55, "DD-r²SCAN": 4.02, "HISS": 4.28, "r²SCAN": 2.72}, "barrier_rests_on_an_extended_curve_in": "r²SCAN", "Marcus's_barrier_eV": {"HSE06": 0.97, "DD-r²SCAN": 1.33, "HISS": 1.43, "r²SCAN": 0.48}, "emitted_light_eV": {"HSE06": 2.07, "DD-r²SCAN": 2.5, "HISS": 2.68, "r²SCAN": 1.35}, "its_width_at_0_K_eV": {"HSE06": 0.57, "DD-r²SCAN": 0.58, "HISS": 0.6, "r²SCAN": 0.55}, "absorbed_light_that_frees_the_carrier_eV": {"HSE06": 4.68, "DD-r²SCAN": 5.19, "HISS": 5.53, "r²SCAN": 3.74}, "direct_multiphonon_cross_section_at_300_K_cm²": {"HSE06": "under 1e-24", "DD-r²SCAN": "under 1e-24", "HISS": "under 1e-24", "r²SCAN": 1.2e-21}, "in_HSE06": {"coupling_eV_per_u½Å": 0.015, "coupling_taken_at": "C_O–Si_Hf(+3)", "Sommerfeld_factor_at_300_K": 0.00048}}, "agreement_between_methods": {"the_level_lies": {"in the gap's upper half": "HSE06, DD-r²SCAN, HISS and r²SCAN"}, "the_lower_barrier_on_the_curves_is": {"the electron's": "HSE06, DD-r²SCAN, HISS and r²SCAN"}, "the_electron's_capture_is": {"inverted": "HSE06, DD-r²SCAN, HISS and r²SCAN"}, "the_hole's_capture_is": {"inverted": "HSE06, DD-r²SCAN, HISS and r²SCAN"}, "range_of_λ_among_the_hybrids_as_percent_of_its_mean": 9}, "atoms_in_HSE06": {"orbital_that_takes_the_carrier": "By Löwdin's projections at x = 0.5 and one k-point, which can make like atoms differ, it has 54% on C1 (mostly p), 7% on Hf1 (mostly d) and 5% on O1 (mostly p), and 2% on the half of the atoms that is furthest from the defect.", "bonds_and_near_distances_that_change_most_Å_from_+3_to_+2": ["Hf2–O11 3.002 → 3.166", "O10–Hf1 2.201 → 2.324", "O2–C1 1.368 → 1.484", "Hf2–C1 2.756 → 2.853", "O2–Zr2 2.319 → 2.230", "O1–C1 1.361 → 1.448"], "columns": "atom | place at x = 0, in Å from the defect's middle | move to x = 1, in Å | moments at x = 0 and 1, in μB | Bader charges likewise", "nearest_atoms": ["C1 | -0.65 0.77 0.17 | -0.09 -0.32 -0.06 | 0.52 0.00 | 0.44 -0.19", "Si1 | 1.14 0.47 0.36 | -0.07 -0.01 -0.01 | 0.07 0.00 | 3.23 3.19", "O1 | -1.23 1.35 -0.92 | -0.01 -0.07 -0.04 | 0.10 0.00 | -1.32 -1.29", "O2 | -1.08 1.38 1.31 | -0.05 -0.14 -0.01 | 0.09 0.00 | -1.31 -1.26", "O3 | 2.08 -0.58 -0.50 | 0.02 0.02 0.03 | 0.00 0.00 | -1.55 -1.55", "O4 | 1.76 1.67 1.39 | -0.06 0.01 -0.01 | 0.01 0.00 | -1.52 -1.52", "O5 | 1.02 -0.55 1.80 | -0.01 0.00 0.04 | 0.00 0.00 | -1.50 -1.49", "O6 | 1.50 1.71 -1.01 | -0.01 0.01 -0.01 | 0.02 0.00 | -1.47 -1.47", "O7 | -1.16 -3.27 -1.06 | -0.01 0.00 0.01 | 0.00 0.00 | -1.41 -1.41", "Hf1 | -2.39 -2.30 0.29 | 0.08 0.14 0.00 | 0.03 0.00 | 2.76 2.72", "Zr1 | 0.15 -2.33 -2.52 | -0.01 0.02 0.03 | 0.01 0.00 | 2.72 2.71", "O8 | -3.07 -0.60 -0.58 | -0.14 0.00 -0.04 | 0.01 0.00 | -1.38 -1.37", "O9 | -1.67 -1.24 1.94 | -0.07 -0.07 0.18 | 0.02 0.00 | -1.36 -1.36", "Hf2 | -2.37 2.92 0.23 | 0.05 -0.10 -0.04 | 0.01 0.00 | 2.79 2.78", "Zr2 | -2.62 0.39 2.74 | -0.02 0.03 0.00 | 0.02 0.00 | 2.76 2.74", "O10 | -3.85 -3.27 -1.03 | 0.01 0.01 -0.02 | 0.00 0.00 | -1.38 -1.38", "O11 | -4.30 4.46 1.94 | -0.02 0.03 0.05 | 0.00 0.00 | -1.37 -1.37"]}, "curves_in_HSE06": {"columns": "x | Q in u½Å | the cell's energy in eV above its own minimum, of C_O–Si_Hf(+3) | of C_O–Si_Hf(+2). Brackets mark a point that the curve leaves out, as one charge's electrons are changing their state there or before it, and a dash one that wasn't obtained.", "points": ["-1.51 | -5.64 | 2.598 | (4.511)", "-1.09 | -4.10 | 1.393 | (3.269)", "-0.71 | -2.66 | 0.595 | 2.275", "-0.34 | -1.27 | 0.139 | 1.462", "0.00 | 0.00 | 0.000 | 0.848", "0.25 | 0.94 | 0.075 | 0.492", "0.50 | 1.87 | 0.300 | 0.225", "0.75 | 2.81 | 0.674 | 0.058", "1.00 | 3.74 | 1.190 | 0.000", "1.39 | 5.21 | 2.268 | 0.154", "1.76 | 6.60 | 3.568 | 0.620", "2.12 | 7.95 | (5.029) | 1.426", "2.48 | 9.28 | (6.441) | 2.637"]}, "host_crystal": {"primitive_cell_Å": ["0.0000 5.0511 0.0000", "-0.0077 0.0000 5.0781", "5.2654 0.0000 -0.0080"], "supercell_matrix": [[-2, 1, -1], [1, -2, -1], [-1, -2, 1]], "nearest_image_Å": 12.5, "means_over_directions_in_r²SCAN": {"optical_permittivity": 4.88, "static_permittivity": 23.6, "mean_longitudinal_optical_phonon_meV": 83}, "masses_of_one_band_and_valley_in_HSE06": {"electron": {"density_of_states": 1.8, "harmonic_mean": 1.8}, "hole": {"density_of_states": 2.5, "harmonic_mean": 1.7}}}, "notes_on_the_results": {"notes_with_values_in_HSE06_unless_they_name_another_method": ["In C_O–Si_Hf(+3), C has left its site.", "C_O–Si_Hf(+3) is never the lowest charge (a negative U), by at least 0.20 eV: +4 and +2 are equal at 3.02 eV from the valence band's edge, though their lowest states and its own aren't all on one kind of site.", "This C_O–Si_Hf(+2) lies 0.73 eV above the lowest that was found at that charge, which lies on site 4 of O's 4 kinds (2 Hf and 2 Zr at a mean 2.19 Å in the crystal). The level between the two charges' lowest states, which needs a change of site, is at 2.82 eV from the valence band's edge.", "In C_O–Si_Hf(+2), C has left its site."]}, "run_times": ["HSE06 relaxation and search for lower electronic states in our DFT code, 4 runs (144 atoms): 30 to 36 s each on one H100.", "HSE06 in our DFT code: both charges' relaxations, the points of both curves, and the searches for lower electronic states (144 atoms): 248 s on one H100.", "HSE06 relaxation of the perfect supercell, and band edges in the primitive cell, in our DFT code (144 atoms): 24 s on one H200.", "HSE06 electron–phonon couplings with the band edges in our DFT code (144 atoms): 134 s on one H100.", "DD-r²SCAN in our DFT code: both charges' relaxations, the points of both curves, and the searches for lower electronic states (144 atoms): 359 s on one H100.", "DD-r²SCAN relaxation of the perfect supercell, and band edges in the primitive cell, in our DFT code (144 atoms): 24 s on one H200.", "HISS in our DFT code: both charges' relaxations, the points of both curves, and the searches for lower electronic states (144 atoms): 286 s on one H100.", "HISS relaxation of the perfect supercell, and band edges in the primitive cell, in our DFT code (144 atoms): 34 s on one H200.", "r²SCAN in our DFT code: both charges' relaxations, the points of both curves, and the searches for lower electronic states (144 atoms): 1,117 s on 32 vCPUs (Intel Xeon 6975P-C).", "r²SCAN relaxation of the perfect supercell, and band edges in the primitive cell, in our DFT code (144 atoms): 17 s on 32 vCPUs (AMD EPYC)."]}